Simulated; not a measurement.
{"formula": "NaSnVO5", "space_group": "C2/c", "property": "relaxed structure and formation energy", "method": {"name": "r²SCAN", "program": "dft", "known_error": "On oxides and halides in our tests, it missed measured formation enthalpies by 0.07 eV per atom and volumes by 1% on average. Its competing phases and elements may have used any of our builds. Put on one zero, their energies agreed within 0.13 meV per atom in nine of ten, but about one magnetic run in fifty ended in another state."}, "notes": ["A learned potential took the relaxation's first steps, and DFT finished it. No distortion of lower symmetry was looked for, except any that an order of spins or orbitals brings, so the crystal may be unstable against one.", "The values with spin–orbit coupling rest on a further run, with no atom moved. All the others leave it out.", "The hull is built from a list of measured and predicted phases of these elements, in the same method. Most of those were relaxed by a learned potential and then loosely by DFT, which in a few left the potential's cell as it was.", "In our tests the cohesive energies of 22 transition metals missed by 0.4 eV per atom on average, and a compound carries its elements' errors in proportion.", "A label such as O1 counts that element's sites, in the structure's order.", "Our list of phases has no other structure of this formula, so none was compared.", "In a chromate or an alkali metal's vanadate, the gap in r²SCAN can be too wide, as four were by 15 to 23% in our tests."], "structure": {"cell": {"a": 6.953, "b": 9.09, "c": 7.266, "beta": 113.26}, "sites": [["Na", "4e", 0, 0.3285, 0.25], ["Sn", "4a", 0, 0, 0], ["V", "4e", 0, 0.677, 0.25], ["O", "4e", 0, 0.0811, 0.25], ["O", "8f", 0.103, 0.2108, 0.6227], ["O", "8f", 0.1857, 0.4361, 0.9133]], "relaxed_in": "r²SCAN", "before_relaxation": {"source": "a calculated one from the Alexandria database", "space_group": "C2/c", "cell": {"a": 7.14, "b": 9.231, "c": 7.384, "beta": 113.54}, "sites": [["Na", "4e", 0, 0.3267, 0.25], ["Sn", "4a", 0, 0, 0], ["V", "4e", 0, 0.6749, 0.25], ["O", "4e", 0, 0.0806, 0.25], ["O", "8f", 0.0964, 0.2124, 0.6175], ["O", "8f", 0.1875, 0.4395, 0.9096]]}}, "values": {"formation_energy_eV_per_atom": -2.244, "energy_above_hull_meV_per_atom": 21, "cohesive_energy_eV_per_atom": 5.15, "band_gap_eV": 2.63, "gap_is_direct": true, "least_direct_gap_eV": 2.63, "density_g_per_cm3": 4.29, "volume_Å3_per_atom": 13.19, "magnetic_order": "none", "formation_energy_with_spin_orbit_eV_per_atom": -2.241, "band_gap_with_spin_orbit_eV": 2.63, "least_direct_gap_with_spin_orbit_eV": 2.63, "dimensions_of_bonding": 3, "is_polar": false, "nearest_neighbours_Å": {"V–O": 1.71, "Sn–O": 1.96, "Na–O": 2.25}, "neighbours": {"Na": "7 O (1 at 2.25 and 6 at 2.54 to 2.73 Å)", "Sn": "6 O (2 at 1.96, 2 at 2.10 and 2 at 2.11 Å) [SnO₆ octahedron, angles 86 to 94°]", "V": "4 O at 1.71 Å [VO₄ tetrahedron]", "O1": "2 Sn at 1.96 Å (136° apart) and 1 Na at 2.25 Å", "O2": "1 V at 1.71 Å, 1 Sn at 2.11 Å (V–O–Sn 129°) and 2 Na at 2.57 and 2.73 Å", "O3": "1 V at 1.71 Å, 1 Sn at 2.10 Å (V–O–Sn 142°) and 1 Na at 2.54 Å"}, "shortest_distances_of_other_pairs_Å": {"Na–V": 3.17, "Sn–V": 3.45, "Na–Sn": 3.5, "Sn–Sn": 3.63}, "lowest_mixture_of_other_formulas": [{"formula": "NaVO3", "space_group": "C2/c", "share_of_atoms": 0.625, "formation_energy_eV_per_atom": -2.502, "structure_is_from": "the Materials Project"}, {"formula": "SnO2", "space_group": "P4_2/mnm", "share_of_atoms": 0.375, "formation_energy_eV_per_atom": -1.869, "structure_is_from": "the Materials Project"}], "energy_above_that_mixture_meV_per_atom": 21}, "notes_on_the_results": {"notes": ["Through its 7 O, Na shares edges with 2 Na, 4 Sn and 1 V, and corners with 4 V. Through its 6 O, Sn shares edges with 4 Na, and corners with 2 Sn (Sn–O–Sn 136°) and 4 V. Through its 4 O, V shares an edge with 1 Na, and corners with 4 Na and 4 Sn.", "The formation energy is relative to bcc Na, grey Sn, bcc V and O₂ molecules.", "No moments survive from a start with parallel spins.", "The band gap is direct, at the zone-boundary point k = (0, 1, 0). Here k is in the reciprocal axes of the conventional cell."]}, "run_times": {"relaxation_and_ground_state": ["The learned potential PET-OMat, first guess at the structure, which DFT may not use (16 atoms): 7 s on 4 vCPUs (AMD EPYC).", "r²SCAN single point, 2 runs (16 atoms): 6 s (30 k-points) and 14 s (45 k-points, spin-polarised) on 4 vCPUs (Intel Xeon).", "r²SCAN single point (16 atoms, 175 k-points): 6 s on 16 vCPUs (Intel Xeon).", "r²SCAN relaxation (16 atoms, 45 k-points, 8 steps): 6 s on 16 vCPUs (Intel Xeon).", "r²SCAN single point with band energies (16 atoms, 45 k-points, bands at 119 k-points): 11 s on 16 vCPUs (Intel Xeon).", "r²SCAN single point with band energies, 2 runs (16 atoms, 45 k-points): 14 s (bands at 17 k-points) and 14 s (bands at 49 k-points) on 4 vCPUs (Intel Xeon).", "r²SCAN+SOC single point with band energies (16 atoms, 30 k-points, bands at 11 k-points): 7 s on 16 vCPUs (Intel Xeon).", "Together these used 12 vCPU-minutes."]}}